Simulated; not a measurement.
{"formula": "CdSiP2", "space_group": "I-42d", "property": "sound speeds, the Debye temperature, and rough estimates of the thermal conductivity", "method": {"name": "Christoffel's equation for sound, starting from the crystal as relaxed in BLYP", "program": "dft", "run_in": "BLYP", "by_quantity": ["Debye temperature, longitudinal speed of sound, transverse speed of sound: BLYP, from the elastic constants"], "in_general": "The elastic constants, from strained cells in the ground state's own method, give the speeds and the Debye temperature. Cahill's model gives the conductivity of a glass, and Slack's formula a rough one for the crystal, with no scattering calculated and the anharmonicity guessed from Poisson's ratio. In our test on 51 measured crystals, with r²SCAN's elastic constants, Slack's was typically off by a factor of 2.6, either way. The ground state's own program gives the stresses. Our own scripts fit the elastic constants to them, and apply the published formulas."}, "values": {"longitudinal_sound_speed_of_a_polycrystal_in_km/s": 5.6, "shear_sound_speed_of_a_polycrystal_in_km/s": 3.25, "Debye_mean_of_the_sound_speeds_in_km/s": 3.58, "highest_sound_speed_in_any_direction_in_km/s": 5.96, "lowest_sound_speed_in_any_direction_in_km/s": 2.6, "acoustic_impedance_of_a_polycrystal_in_MRayl": 20.7, "Debye_temperature_from_the_elastic_constants_in_K": 376, "least_lattice_thermal_conductivity_at_300_K_by_Cahill's_model_in_W/(m_K)": 0.76, "lattice_thermal_conductivity_at_300_K_by_Slack's_formula_in_W/(m_K)": 9.4}, "structure": {"cell": {"a": 5.817, "c": 10.77}, "sites": [["Cd", "4a", 0, 0, 0], ["Si", "4b", 0, 0, 0.5], ["P", "8d", 0.2971, 0.25, 0.125]], "relaxed_in": "BLYP", "starting_structure": "a calculated one from the Open Quantum Materials Database"}, "notes_on_the_results": {"notes": ["Sound, from the elastic constants by the DFT code's BLYP: in a polycrystal 5.60 km/s lengthwise and 3.25 in shear, from a bulk modulus of 63.6 GPa, a shear modulus of 39.1 GPa and a density of 3.69 g/cm³. Its acoustic impedance is 20.7 MRayl.", "The three waves' speeds in km/s are 5.31, 3.75 and 3.60 along a; 4.97, 3.75 and 3.75 along c. Over all directions they range from 2.60 to 5.96.", "Debye temperature: 376 K, from a mean speed of 3.58 km/s, which is over the single crystal's directions and weights the slowest waves most.", "Cahill's model gives 0.76 W/(m K) at 300 K for the conductivity that its lattice would have as a glass, which is roughly the least that it could have.", "Slack's formula gives 9.4 W/(m K) at 300 K, for 8 atoms in the primitive cell and a Grüneisen parameter of 1.48, which is only guessed from Poisson's ratio, 0.24. No scattering of phonons was calculated."]}, "run_times": {"this_calculation": ["BLYP relaxation in a fixed cell for the elastic constants, 4 runs (8 atoms, 5×5×5 k-mesh, 5 steps): 37 to 51 s each on 4 vCPUs (Intel Xeon), summing to 2.9 min."]}}